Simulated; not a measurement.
{"formula": "CsNaPtBr6", "space_group": "P312", "property": "electric field gradients and quadrupole couplings", "method": {"name": "r²SCAN+rVV10", "program": "dft", "known_error": "In our tests on 74 crystals, 83 quadrupole couplings of various elements lay typically 10% from the measured ones, and within 25% four times in five, though small ones can be far off."}, "notes": ["The gradients are for atoms at rest. Vzz is the tensor's principal value of largest size. A coupling is the size of eQVzz/h, for the isotope's tabulated quadrupole moment Q (Stone, IAEA, INDC(NDS)-0833, 2021).", "Spin–orbit coupling is left out, which can move the gradients at and beside Pt. In our tests it moved some heavy elements' by next to nothing, and Bi's in Bi₂Se₃ by over half.", "The remaining notes are on the crystal's structure and ground state.", "In our tests on compounds of Rh, Ir, Pd, Pt or Au with oxygen or a halogen, the gap in r²SCAN+rVV10 was typically 30 to 50% narrower than HSE06's, which may itself be too wide.", "With spin–orbit coupling a gap in r²SCAN+rVV10 is usually too narrow, so it needn't be nearer the real one than the gap without."], "structure": {"cell": {"a": 7.036, "c": 7.825}, "sites": [["Cs", "1a", 0, 0, 0], ["Na", "1d", "1/3", "2/3", 0.5], ["Pt", "1f", "2/3", "1/3", 0.5], ["Br", "6l", 0.3835, 0.0438, 0.6855]], "relaxed_in": "r²SCAN+rVV10", "starting_structure": "a calculated one from the Alexandria database"}, "values": {"sites": {"Cs": {"Vzz_1e21_V_per_m2": -5.55, "asymmetry": 0.0, "isotope": "133Cs", "quadrupole_coupling_size_MHz": 0.461, "highest_NQR_line_MHz": 0.099}, "Na": {"Vzz_1e21_V_per_m2": 0.45, "asymmetry": 0.0, "isotope": "23Na", "quadrupole_coupling_size_MHz": 1.12, "highest_NQR_line_MHz": 0.56}, "Pt": {"Vzz_1e21_V_per_m2": null}, "Br": {"Vzz_1e21_V_per_m2": 58.2, "asymmetry": 0.12, "Vzz_axis": "towards a neighbouring Pt", "isotope": "79Br", "quadrupole_coupling_size_MHz": 434, "highest_NQR_line_MHz": 218}}}, "ground_state": {"method": "r²SCAN+rVV10", "program": "dft", "energy_above_hull_meV_per_atom": 105, "magnetic_order": "none"}, "notes_on_the_results": {"notes": ["In 10²¹ V/m², Vzz comes out as +0.75 (asymmetry 0.00) at Pt. That isn't given as a value, since it's what is left of large parts that cancel, on which our codes have disagreed.", "Among the atoms of Br, Vzz lies along 6 different directions.", "By Löwdin's projections, Br's p orbital along the axis of Vzz holds 1.46 electrons, and the two across it 1.95 each on average. These counts move charge from anions to cations, so they compare only between sites with like neighbours, and to about 0.03 electron. In our tests such counts followed large changes of a gradient, but not always those of about 10%."]}, "run_times": {"this_property": ["r²SCAN+rVV10 single point with electric field gradients (9 atoms, 150 k-points): 29 s on 4 vCPUs (Intel Xeon).", "r²SCAN+rVV10 single point (9 atoms, 150 k-points): 35 s on 4 vCPUs (Intel Xeon).", "Together these used 4.3 vCPU-minutes."]}}